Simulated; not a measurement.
{"formula": "KIO4", "space_group": "I4_1/a", "property": "the electronic and static permittivities, Born charges and optical vibrations at Γ", "method": {"name": "the dielectric response, starting from the crystal as relaxed in PBE0", "program": "our DFT code", "run_in": "PBE0", "as_run": ["Our DFT code calculated the response to a field and the vibrations at Γ by perturbation theory in PBE0, for the relaxed crystal. The force constants come from a coarser k-mesh than usual, and are corrected by the change that r²SCAN shows between the two."], "by_quantity": ["birefringence: PBE0, of the electrons alone, at long wavelengths; in size", "refractive index: PBE0, of the electrons alone, at long wavelengths"], "in_general": "Perturbation theory gives the electronic permittivity and, except in most magnets, the Born charges. Where it can't take the ground state's functional, another stands in. Harmonic vibrations give the ions' part. Against measurements, r²SCAN's electronic permittivity was typically 5% off (HSE06's 2%), at worst 31% high or 66% low, and the top frequency 3%. Across 120 crystals, r²SCAN's static permittivity was typically 4% off below 20, and 21% above. Our DFT code gives the electrons' response and force constants. A repeat uses VASP. Our own scripts take slopes where runs give only forces or Berry phases, impose symmetry and sum rules, find the modes, and apply Gonze and Lee's formulas."}, "notes": ["Our DFT code calculated the response to a field and the vibrations at Γ by perturbation theory in PBE0, for the relaxed crystal. The force constants come from a coarser k-mesh than usual, and are corrected by the change that r²SCAN shows between the two."], "values": {"electronic_permittivity": 2.45, "static_permittivity": 5.9, "refractive_index": 1.565, "birefringence": 0.022, "lowest_optical_vibration_at_Γ_in_cm⁻¹": 65, "highest_vibration_at_Γ_without_the_longitudinal_shift_in_cm⁻¹": 884, "highest_vibration_at_Γ_with_the_longitudinal_shift_in_cm⁻¹": 907}, "structure": {"origin_choice": 2, "cell": {"a": 5.816, "c": 12.671}, "sites": [["K", "4a", 0, 0.25, 0.125], ["I", "4b", 0, 0.25, 0.625], ["O", "16f", 0.1286, 0.0342, 0.7031]], "relaxed_in": "PBE0", "starting_structure": "a calculated one from the Materials Project"}, "notes_on_the_results": {"notes": ["Electronic permittivity ε∞, with the ions held: 2.43 in the plane of a and b and 2.50 along c, with a mean of 2.45. Well below the gap and above the vibrations, the mean gives a refractive index of 1.565, and the birefringence is 0.022, with the higher index for a field along c.", "Born charges in e, as means over directions: K +1.31, I +3.32, O −1.16 (principal values −1.59, −0.98 and −0.91).", "Static permittivity, with the ions free and the cell held: 6.06 in the plane of a and b and 5.44 along c, with a mean of 5.85. Of the 3.40 that the ions add to the mean, 1.16 comes from the vibration at 96 cm⁻¹ (kinetic energy 75% O and 24% K), 0.79 from that at 117 cm⁻¹ (59% K and 32% O) and 0.56 from that at 110 cm⁻¹ (83% K and 12% I). The polar vibrations' mean frequency, weighted by what each adds and taken over inverse squares, is 120 cm⁻¹.", "Optical vibrations at Γ, without the longitudinal shift, run from 65 to 884 cm⁻¹, and number 33. The lowest one's kinetic energy is 66% I, 24% O and 10% K, and the highest one's 84% O and 16% I. With the field that a long polar wave brings, the highest frequency in any direction is 907 cm⁻¹."]}, "run_times": {"this_calculation": ["Our DFT code, PBE0 DFPT Γ-point phonons with their ground state (12 atoms, 16 k-points): 6.3 min on 16 vCPUs (Intel Xeon).", "Our DFT code, r²SCAN DFPT Γ-point phonons with their ground state (12 atoms, 16 k-points): 3.0 min on 4 vCPUs (Intel Xeon).", "Our DFT code, r²SCAN DFPT Γ-point phonons with their ground state (12 atoms, 4×4×4 k-mesh): 73 s on 16 vCPUs (AMD EPYC).", "Our DFT code, PBE0 single point (12 atoms, 16 k-points): 16 s on 16 vCPUs (AMD EPYC).", "Our DFT code, PBE0 DFPT permittivity and Born charges with their ground state (12 atoms, 16 k-points): 2.3 min on 16 vCPUs (AMD EPYC).", "Together these used 2.9 vCPU-hours."]}}